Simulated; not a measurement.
{"material": "Ir(001) on SrF₂(110) (fluorite structure)", "family": "metal films on oxides and halides", "design": {"metal": "Ir(001)", "substrate": "SrF2(110)"}, "interface": "Ir(001) on SrF₂(110) (fluorite structure)", "metal_structure": "fcc", "model": "A clean film on a clean face, at 0 K. It is strained to a common cell with at least six of its atoms to a layer, and never to a smaller one or a multiple of that, even where the two lattices match, so it usually meets the face at many different sites. The work of adhesion is the work to part them, or twice the metal's surface energy if that is less. The contact angle follows from it by the Young–Dupré equation.", "method": "r²SCAN+rVV10 with PAW at 450 eV, in the DFT code. The learned potential PET-MAD searched for the face's reconstruction and the film's placing, and DFT relaxed the lowest that it found, with the ceramic's lower half held and the film's outer layers rigid. There is no dipole correction. Each material's crystal and surface energy, and an insulator's band edges, were calculated once beforehand, and aren't among this design's timed runs.", "check_against_measurements": {"summary": "The work of adhesion was compared with published wetting, mostly read at second hand (Harding 1970, Ogino 1973, Li 1992, Gladkikh 2015, and others). Nearly all is of liquid drops, whose works were divided by 0.78, the median ratio of the liquids' measured tensions to the calculated surface energies. On 46 pairs, changes were 0.73 J/m² off, against 0.84 for predicting none, but changes of substrate alone were no better than predicting none, and Fe, Co and Ni on silica came out about 1 J/m² too low. So the least change is supported only for a change of metal. A single contact angle, fitted to all pairs, does better, at 0.60. Pairs that reacted in the laboratory were left out, though some are allowed here, such as Ti on MgO. The angle was not scored, and the height and the barrier are unchecked. Three pairs that were found later, on Y₂O₃ and BaTiO₃, were missed by 0.4 to 0.6 J/m², and leave those figures nearly as they are. Only 16 of the listed crystals were compared, so the rest are unchecked, as are films of Sb, Bi and compounds.", "properties": {"work of adhesion": {"bar": "missed, with an error in a change of 0.73 J/m² where at most 0.45 was allowed, and 73% of signs right where 80% were needed", "least_change_taken_as_resolved": "0.8 J/m²"}}, "failed": {"a work of adhesion's change between two substrates": "an error in a change of 0.68 J/m², against a bar of 0.45 and 0.60 for predicting no change"}}, "work_of_adhesion_J_per_m2": 0.57, "work_to_part_J_per_m2": 0.57, "work_to_part_before_sides_relax_J_per_m2": 0.76, "work_to_part_by_PET_MAD_J_per_m2": 0.19, "given_back_as_sides_relax_J_per_m2": {"film": 0.03, "ceramic": 0.16}, "contact_angle_degrees": 147, "metal_surface_energy_J_per_m2": 3.55, "ceramic_surface_energy_mean_of_both_faces_J_per_m2": 0.75, "first_layer_above_highest_ceramic_atom_angstrom": 2.22, "first_layer_to_nearest_ceramic_atom": {"Ir–F": {"least_angstrom": 2.1, "mean_angstrom": 3.33, "film_atoms": 10, "film_atoms_near_the_least": 1, "near_means_within_angstrom": 0.35}, "Ir–Sr": {"least_angstrom": 3.23, "mean_angstrom": 3.76, "film_atoms": 10, "film_atoms_near_the_least": 3, "near_means_within_angstrom": 0.35}}, "in_the_top_angstrom_of_a_cell_of_the_bare_face": "2 F and 1 Sr", "area_angstrom2": 70.5, "film_principal_strains": [0.0083, -0.0494], "angle_as_laid_between_film_shortest_in_plane_bond_and_face_shortest_repeat_degrees": 25.2, "k_mesh": [5, 2, 1], "electron_barrier_with_HSE06_edges_eV": 4.85, "ceramic_HSE06_gap_on_its_mesh_eV": 9.11, "barrier_range_over_the_middle_atoms_eV": 0.52, "barrier_definition": "The bulk's HSE06 conduction edge, lined up on the electrostatic potential at the slab's middle atoms, less the slab's r²SCAN+rVV10 Fermi level. The range is the span of those atoms' line-ups. That span is between single sites of a thin, relaxed slab, and isn't the mean's error. In 173 test designs the innermost atoms alone moved the mean by at most about 0.25 eV.", "bulk_HSE06_and_r2SCAN_edges_seconds_on_16_CPUs": 8, "structure_relaxed_by_PET_MAD": {"cell_angstrom": [[0.0, 5.763, 0.0], [-12.226, 0.0, 0.0], [0.0, 0.0, 28.113]], "elements": ["F", "F", "F", "Sr", "Sr", "Sr", "F", "F", "F", "F", "F", "F", "Sr", "Sr", "Sr", "F", "F", "F", "F", "F", "F", "Sr", "Sr", "Sr", "F", "F", "F", "F", "F", "F", "Sr", "Sr", "Sr", "F", "F", "F", "F", "F", "F", "Sr", "Sr", "Sr", "F", "F", "F", "Ir", "Ir", "Ir", "Ir", "Ir", "Ir", "Ir", "Ir", "Ir", "Ir", "Ir", "Ir", "Ir", "Ir", "Ir", "Ir", "Ir", "Ir", "Ir", "Ir", "Ir", "Ir", "Ir", "Ir", "Ir", "Ir", "Ir", "Ir", "Ir", "Ir", "Ir", "Ir", "Ir", "Ir", "Ir", "Ir", "Ir", "Ir", "Ir", "Ir"], "positions_angstrom": [[-6.113, 4.409, 5.5], [-2.037, 4.409, 5.5], [-10.188, 4.409, 5.5], [-8.151, 0.003, 5.627], [-4.076, 0.003, 5.627], [-0.001, 0.003, 5.627], [-6.112, 1.361, 5.502], [-2.037, 1.361, 5.502], [-10.187, 1.361, 5.502], [-8.151, 1.444, 7.546], [-4.076, 1.444, 7.546], [-0.001, 1.444, 7.546], [-6.116, 2.885, 7.472], [-2.04, 2.885, 7.472], [-10.191, 2.885, 7.472], [-8.151, 4.322, 7.543], [-4.076, 4.322, 7.543], [-0.001, 4.322, 7.543], [-6.113, 4.322, 9.581], [-2.038, 4.322, 9.581], [-10.188, 4.322, 9.581], [-8.151, 0.0, 9.581], [-4.075, 0.0, 9.581], [0.0, 0.0, 9.581], [-6.113, 1.441, 9.581], [-2.038, 1.441, 9.581], [-10.188, 1.441, 9.581], [-8.008, 1.4, 11.734], [-4.205, 1.406, 11.731], [-12.227, 1.404, 11.611], [-6.107, 2.953, 11.59], [-2.029, 2.842, 11.688], [-10.203, 2.84, 11.689], [-8.181, 4.296, 11.591], [-4.046, 4.308, 11.598], [-12.223, 4.288, 11.603], [-6.116, 4.422, 13.516], [-2.015, 4.3, 13.649], [-10.205, 4.304, 13.659], [-8.224, 5.655, 13.635], [-3.992, 5.668, 13.658], [-0.004, 5.708, 13.596], [-6.025, 1.226, 14.624], [-2.034, 1.306, 13.596], [-10.186, 1.302, 13.59], [-14.459, 5.94, 16.846], [-13.213, 3.638, 16.839], [-12.016, 7.092, 16.856], [-16.877, 4.758, 16.865], [-15.643, 8.262, 16.839], [-20.599, 5.93, 16.88], [-19.354, 3.678, 16.85], [-18.125, 7.097, 16.737], [-23.012, 4.803, 16.85], [-21.786, 8.252, 16.838], [-13.846, 7.673, 18.738], [-12.619, 5.369, 18.742], [-11.401, 3.068, 18.736], [-16.307, 6.526, 18.716], [-15.063, 4.222, 18.746], [-19.946, 7.678, 18.722], [-18.72, 5.384, 18.729], [-17.527, 3.041, 18.716], [-22.409, 6.528, 18.748], [-21.181, 4.208, 18.751], [-14.456, 5.947, 20.696], [-13.233, 3.641, 20.696], [-12.011, 7.099, 20.696], [-16.901, 4.794, 20.696], [-15.678, 8.252, 20.696], [-20.569, 5.947, 20.696], [-19.346, 3.641, 20.696], [-18.124, 7.099, 20.696], [-23.014, 4.794, 20.696], [-21.791, 8.252, 20.696], [-13.845, 7.676, 22.613], [-12.622, 5.37, 22.613], [-11.4, 3.065, 22.613], [-16.29, 6.523, 22.613], [-15.067, 4.218, 22.613], [-19.958, 7.676, 22.613], [-18.735, 5.37, 22.613], [-17.512, 3.065, 22.613], [-22.403, 6.523, 22.613], [-21.18, 4.218, 22.613]]}, "structure_relaxed_by_DFT": {"cell_angstrom": [[0.0, 5.763, 0.0], [-12.226, 0.0, 0.0], [0.0, 0.0, 28.113]], "elements": ["F", "F", "F", "Sr", "Sr", "Sr", "F", "F", "F", "F", "F", "F", "Sr", "Sr", "Sr", "F", "F", "F", "F", "F", "F", "Sr", "Sr", "Sr", "F", "F", "F", "F", "F", "F", "Sr", "Sr", "Sr", "F", "F", "F", "F", "F", "F", "Sr", "Sr", "Sr", "F", "F", "F", "Ir", "Ir", "Ir", "Ir", "Ir", "Ir", "Ir", "Ir", "Ir", "Ir", "Ir", "Ir", "Ir", "Ir", "Ir", "Ir", "Ir", "Ir", "Ir", "Ir", "Ir", "Ir", "Ir", "Ir", "Ir", "Ir", "Ir", "Ir", "Ir", "Ir", "Ir", "Ir", "Ir", "Ir", "Ir", "Ir", "Ir", "Ir", "Ir", "Ir"], "positions_angstrom": [[-6.113, 4.409, 5.5], [-2.037, 4.409, 5.5], [-10.188, 4.409, 5.5], [-8.151, 0.003, 5.627], [-4.076, 0.003, 5.627], [-0.001, 0.003, 5.627], [-6.112, 1.361, 5.502], [-2.037, 1.361, 5.502], [-10.187, 1.361, 5.502], [-8.151, 1.444, 7.546], [-4.076, 1.444, 7.546], [-0.001, 1.444, 7.546], [-6.116, 2.885, 7.472], [-2.04, 2.885, 7.472], [-10.191, 2.885, 7.472], [-8.151, 4.322, 7.543], [-4.076, 4.322, 7.543], [-0.001, 4.322, 7.543], [-6.113, 4.322, 9.581], [-2.038, 4.322, 9.581], [-10.188, 4.322, 9.581], [-8.151, 0.0, 9.581], [-4.075, 0.0, 9.581], [0.0, 0.0, 9.581], [-6.113, 1.441, 9.581], [-2.038, 1.441, 9.581], [-10.188, 1.441, 9.581], [-8.013, 1.413, 11.726], [-4.204, 1.405, 11.723], [-12.222, 1.413, 11.606], [-6.106, 2.95, 11.588], [-2.024, 2.845, 11.675], [-10.196, 2.852, 11.677], [-8.178, 4.307, 11.598], [-4.041, 4.304, 11.597], [-12.22, 4.294, 11.603], [-6.115, 4.436, 13.514], [-1.999, 4.3, 13.651], [-10.204, 4.32, 13.667], [-8.222, 5.674, 13.627], [-3.986, 5.662, 13.632], [0.002, 5.728, 13.578], [-6.01, 1.282, 14.578], [-2.041, 1.306, 13.578], [-10.177, 1.324, 13.577], [-14.462, 5.939, 16.801], [-13.234, 3.635, 16.795], [-12.019, 7.09, 16.813], [-16.886, 4.773, 16.824], [-15.673, 8.248, 16.806], [-20.592, 5.932, 16.848], [-19.367, 3.651, 16.802], [-18.13, 7.084, 16.672], [-23.026, 4.782, 16.797], [-21.789, 8.237, 16.792], [-13.849, 7.668, 18.673], [-12.621, 5.36, 18.675], [-11.41, 3.057, 18.678], [-16.301, 6.521, 18.668], [-15.076, 4.212, 18.677], [-19.953, 7.668, 18.677], [-18.728, 5.372, 18.655], [-17.531, 3.039, 18.652], [-22.413, 6.515, 18.676], [-21.186, 4.197, 18.68], [-14.46, 5.938, 20.644], [-13.238, 3.632, 20.644], [-12.015, 7.09, 20.644], [-16.905, 4.785, 20.644], [-15.683, 8.243, 20.644], [-20.573, 5.938, 20.644], [-19.35, 3.632, 20.644], [-18.128, 7.09, 20.644], [-23.018, 4.785, 20.644], [-21.796, 8.243, 20.644], [-13.849, 7.666, 22.561], [-12.626, 5.361, 22.561], [-11.404, 3.056, 22.561], [-16.294, 6.514, 22.561], [-15.071, 4.208, 22.561], [-19.962, 7.666, 22.561], [-18.739, 5.361, 22.561], [-17.516, 3.056, 22.561], [-22.407, 6.514, 22.561], [-21.184, 4.208, 22.561]]}, "notes_on_the_results": {"warnings": ["The ceramic's top, from which the height is taken, is at its highest F, and 0.93 Å above the bare face's. Of the atoms in its outer 1 Å, 1 of 6 F has risen by 0.94 Å, 2 of 3 Sr have risen by 0.10 to 0.11 Å and 1 of 6 F has sunk by 0.13 Å. The rest have kept their heights within 0.1 Å."]}, "run_times": ["search of a film's placings with PET-MAD (85 atoms): 94 s on 16 vCPUs (AMD EPYC).", "r²SCAN+rVV10 relaxation of a slab, 5 runs (40 to 85 atoms): 30 to 456 s each on 16 vCPUs (AMD EPYC, Intel Xeon).", "r²SCAN+rVV10 levels of a slab (85 atoms): 74 s on 16 vCPUs (AMD EPYC)."]}